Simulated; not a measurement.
{"formula": "YNiGe", "space_group": "Imm2", "property": "Bader charges", "method": {"name": "r²SCAN, with Bader's analysis of the density", "program": "our DFT code", "known_error": "In our tests on over 100 crystals, our DFT code's and VASP's mean charges of an element differed by 0.01 e in the median, and by about 0.3 e at most, in perchlorates, where our DFT code's match a calculation with all the electrons."}, "notes": ["Sites are numbered by element in the order of the structure's list, and are given only where an element's atoms differ by 0.05 e or more.", "A Bader charge is not an oxidation state: in a salt it's usually smaller, and in an alloy it also counts how the atoms share the space.", "Our own script averages the atoms' charges, and gives any maximum of the density on a bond between two like atoms of a non-metal or metalloid to those atoms.", "Electrons between the atoms, as in an electride, count as an atom's unless the density has a maximum there."], "caution": "The crystal's structure or ground state is in some doubt; see the notes after the results.", "values": {"mean_charges_e": {"Y": 1.67, "Ni": -0.7, "Ge": -0.96}, "charges_of_unlike_sites_e": {"Ge1": -1.0, "Ge2": -0.98, "Ge3": -0.9}, "mean_basin_volumes_Å3": {"Y": 14.9, "Ni": 16.9, "Ge": 21.3}}, "structure": {"cell": {"a": 4.209, "b": 20.89, "c": 7.238}, "sites": [["Y", "2a", 0, 0, 0], ["Y", "2b", 0, 0.5, 0.0758], ["Y", "4d", 0, 0.1652, 0.0817], ["Y", "4d", 0, 0.3304, 0.0045], ["Ni", "4d", 0, 0.0716, 0.3712], ["Ni", "4d", 0, 0.2321, 0.7123], ["Ni", "4d", 0, 0.3952, 0.3729], ["Ge", "4d", 0, 0.0977, 0.7022], ["Ge", "4d", 0, 0.267, 0.3811], ["Ge", "4d", 0, 0.432, 0.7037]], "relaxed_in": "r²SCAN", "starting_structure": "a guess, made by putting other elements into another crystal's structure, and relaxing or resizing it with learned potentials"}, "ground_state": {"method": "r²SCAN", "program": "our DFT code", "energy_above_hull_meV_per_atom": 8, "magnetic_order": "none"}, "notes_on_the_results": {"notes": ["The remaining notes are on the crystal's structure and ground state.", "The crystal lies 8 meV per atom above another structure of this formula, one from the Materials Project in space group Pnma."]}, "run_times": {"this_property": ["Our DFT code, r²SCAN single point with Bader charges (18 atoms, 288 k-points): 56 s on 16 vCPUs (Intel Xeon)."]}}